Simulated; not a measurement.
{"material": "monolayer MoSSe (S side down) on Ru(0001)", "family": "contacts to monolayer semiconductors", "design": {"channel": "S-down-MoSSe", "contact": "Ru", "face": null}, "system": "monolayer MoSSe (S side down) on Ru(0001)", "channel": "MoSSe (S side down)", "contact": "Ru", "contact_structure": "hcp", "contact_face": "(0001)", "method": "One unstrained sheet on a slab of the contact, relaxed in r²SCAN+rVV10 by our DFT code, with 0.1 eV of Gaussian smearing, from a structure that the learned potential PET-MAD had chosen and relaxed. The free sheet's HSE06 band edges, with spin–orbit shifts from r²SCAN in VASP, are placed by the electrostatic potential at the sheet's innermost atoms. The values are the cells' weighted mean.", "check_against_measurements": {"summary": "Against published spectra of 18 monolayers on clean conductors (such as those of Bruix et al.), hole barriers were 0.20 eV off (root mean square, and 0.64 at worst), and the change from one channel to another 0.13 eV off, while three monolayer transistors' electron barriers (Xing et al. and Liu et al.) were 0.16 to 0.63 eV under the calculated ones. The change from one contact to another is much less sure: in those spectra it was 0.23 eV off, no better than predicting no change (0.20), and in devices, mostly of thicker flakes that were calculated as one sheet, it was 0.34 eV off against 0.42, a gain that rests on one laboratory's series, with only 5 of 14 large calculated changes measured at half their size or more. One more measured contact gave no result, as its relaxation didn't settle. A later comparison, with one spectrum each of MoSSe, WSSe, PtTe₂, phosphorene, arsenene and PbI₂ (such as that of Sakano et al.), was worse: their hole barriers were 0.38 eV off (0.73 for phosphorene), and a change of channel 0.41 eV, against 0.73 for predicting none. Beyond those, only the dichalcogenides of Mo and W, PtSe₂, InSe and GaSe were compared. The other properties, the metallic compounds and most of the other contacts weren't.", "properties": {"electron barrier": {"bar": "missed, with an error of 0.23 eV in a change of contact in spectra, against 0.20 for predicting no change, though it met the bar in devices and, over all the spectra, for a change of channel", "least_change_taken_as_resolved": "0.45 eV"}, "hole barrier": {"bar": "missed, with an error of 0.23 eV in a change of contact in spectra, against 0.20 for predicting no change, though it met the bar in devices and, over all the spectra, for a change of channel", "least_change_taken_as_resolved": "0.45 eV"}}, "failed": {"a barrier's change between two contacts, against spectra": "an error in a change of 0.23 eV, against a bar of 0.40 and 0.20 for predicting no change, though it beat that against devices"}}, "limits": "This is an ideal, clean and static contact to an undoped sheet, unlike a metal that is evaporated straight onto one. The free sheet's edges are moved rigidly, which leaves out the contact's screening of the gap and the mixing of their states. Barriers read from transistors can be far lower. Only pure Fe, Co and Ni have spin, and no charge density wave is looked for, though a contact's free top layer can relax into one. The sheet can shift one thin slab's work function by up to about 0.3 eV.", "notes": ["its edges are moved with the potential at its middle, so once carriers enter a band that lies on one side, the barriers can be off by about 0.3 eV"], "caution": "Some of these results are doubtful; see the notes after them.", "definitions": "The electron barrier is the sheet's conduction edge less the Fermi level, and the hole barrier the Fermi level less its valence edge. The spacing is between the two facing planes of atoms. The work of separation parts the two without letting either relax.", "free_sheet": {"structure": "Janus 2H", "lattice_A": [3.237, 3.237], "ionisation_energy_eV": 6.376, "electron_affinity_eV": 4.429}, "values": {"electron_barrier_eV": 0.66, "hole_barrier_eV": 1.288, "work_function_of_slab_underside_eV": 5.153, "vacuum_level_change_on_adding_sheet_eV": -0.856, "rigid_work_of_separation_J_per_m2": 1.68, "spacing_between_outer_planes_A": 2.238}, "cells": [{"contact_thickness": "5 planes", "contact_strains": [-0.0012, -0.0012], "area_A2": 81.65, "weight": 0.5, "values": {"electron_barrier_eV": 0.678, "hole_barrier_eV": 1.269, "work_function_of_slab_underside_eV": 5.147, "vacuum_level_change_on_adding_sheet_eV": -0.836, "rigid_work_of_separation_J_per_m2": 1.721, "spacing_between_outer_planes_A": 2.227}, "largest_force_eV_per_A": 0.005, "structure_from_learned_potential": {"cell_A": [[9.71, 0.0, 0.0], [-4.855, 8.409, 0.0], [0.0, 0.0, 28.052]], "symbols": ["Mo", "S", "Se", "Mo", "S", "Se", "Mo", "S", "Se", "Mo", "S", "Se", "Mo", "S", "Se", "Mo", "S", "Se", "Mo", "S", "Se", "Mo", "S", "Se", "Mo", "S", "Se", "Ru", "Ru", "Ru", "Ru", "Ru", "Ru", "Ru", "Ru", "Ru", "Ru", "Ru", "Ru", "Ru", "Ru", "Ru", "Ru", "Ru", "Ru", "Ru", "Ru", "Ru", "Ru", "Ru", "Ru", "Ru", "Ru", "Ru", "Ru", "Ru", "Ru", "Ru", "Ru", "Ru", "Ru", "Ru", "Ru", "Ru", "Ru", "Ru", "Ru", "Ru", "Ru", "Ru", "Ru", "Ru", "Ru", "Ru", "Ru", "Ru", "Ru", "Ru", "Ru", "Ru", "Ru", "Ru", "Ru", "Ru", "Ru", "Ru", "Ru", "Ru", "Ru", "Ru", "Ru", "Ru"], "positions_A": [[3.736, 5.453, 19.237], [3.728, 7.324, 17.592], [3.727, 7.325, 20.897], [2.1, 8.252, 19.236], [2.179, 10.148, 17.743], [2.118, 10.088, 20.963], [0.505, 11.03, 19.289], [0.558, 12.864, 17.745], [0.464, 12.901, 20.965], [6.969, 5.421, 19.335], [6.946, 7.253, 17.745], [6.924, 7.334, 20.966], [5.342, 8.269, 19.235], [5.37, 10.221, 17.745], [5.382, 10.118, 20.964], [3.753, 11.086, 19.333], [3.727, 12.932, 17.792], [3.727, 12.93, 21.052], [10.166, 5.467, 19.335], [10.109, 7.3, 17.748], [10.19, 7.36, 20.966], [8.544, 8.259, 19.291], [8.582, 10.126, 17.651], [8.582, 10.127, 20.965], [6.982, 11.092, 19.289], [6.914, 12.983, 17.745], [6.993, 12.959, 20.964], [-0.02, 0.002, 15.43], [2.628, 0.658, 15.414], [0.719, 2.545, 15.444], [-1.119, 4.526, 15.472], [-2.964, 6.52, 15.448], [5.215, 1.297, 15.413], [3.366, 3.219, 15.412], [1.531, 5.128, 15.448], [-0.32, 7.11, 15.446], [7.788, 1.931, 15.447], [5.955, 3.926, 15.445], [4.122, 5.84, 15.429], [2.254, 7.742, 15.43], [-0.374, 1.509, 13.378], [2.241, 2.156, 13.378], [0.374, 4.097, 13.378], [-1.494, 6.037, 13.378], [-3.361, 7.978, 13.378], [4.855, 2.803, 13.378], [2.988, 4.744, 13.378], [1.12, 6.684, 13.378], [4.108, 0.216, 13.378], [7.469, 3.45, 13.378], [5.602, 5.39, 13.378], [3.735, 7.331, 13.378], [6.722, 0.862, 13.378], [0.0, 0.0, 11.216], [2.614, 0.647, 11.216], [0.747, 2.587, 11.216], [-1.12, 4.528, 11.216], [-2.988, 6.468, 11.216], [5.228, 1.294, 11.216], [3.361, 3.234, 11.216], [1.494, 5.175, 11.216], [-0.374, 7.115, 11.216], [7.843, 1.941, 11.216], [5.975, 3.881, 11.216], [4.108, 5.822, 11.216], [2.241, 7.762, 11.216], [-0.374, 1.509, 9.059], [2.241, 2.156, 9.059], [0.374, 4.097, 9.059], [-1.494, 6.037, 9.059], [-3.361, 7.978, 9.059], [4.855, 2.803, 9.059], [2.988, 4.744, 9.059], [1.12, 6.684, 9.059], [4.108, 0.216, 9.059], [7.469, 3.45, 9.059], [5.602, 5.39, 9.059], [3.735, 7.331, 9.059], [6.722, 0.862, 9.059], [0.0, 0.0, 7.0], [2.614, 0.647, 7.0], [0.747, 2.587, 7.0], [-1.12, 4.528, 7.0], [-2.988, 6.468, 7.0], [5.228, 1.294, 7.0], [3.361, 3.234, 7.0], [1.494, 5.175, 7.0], [-0.374, 7.115, 7.0], [7.843, 1.941, 7.0], [5.975, 3.881, 7.0], [4.108, 5.822, 7.0], [2.241, 7.762, 7.0]]}, "structure_after_dft": {"cell_A": [[9.71, 0.0, 0.0], [-4.855, 8.409, 0.0], [0.0, 0.0, 28.052]], "symbols": ["Mo", "S", "Se", "Mo", "S", "Se", "Mo", "S", "Se", "Mo", "S", "Se", "Mo", "S", "Se", "Mo", "S", "Se", "Mo", "S", "Se", "Mo", "S", "Se", "Mo", "S", "Se", "Ru", "Ru", "Ru", "Ru", "Ru", "Ru", "Ru", "Ru", "Ru", "Ru", "Ru", "Ru", "Ru", "Ru", "Ru", "Ru", "Ru", "Ru", "Ru", "Ru", "Ru", "Ru", "Ru", "Ru", "Ru", "Ru", "Ru", "Ru", "Ru", "Ru", "Ru", "Ru", "Ru", "Ru", "Ru", "Ru", "Ru", "Ru", "Ru", "Ru", "Ru", "Ru", "Ru", "Ru", "Ru", "Ru", "Ru", "Ru", "Ru", "Ru", "Ru", "Ru", "Ru", "Ru", "Ru", "Ru", "Ru", "Ru", "Ru", "Ru", "Ru", "Ru", "Ru", "Ru", "Ru"], "positions_A": [[3.744, 5.447, 19.173], [3.732, 7.33, 17.491], [3.732, 7.33, 20.829], [2.096, 8.261, 19.173], [2.203, 10.155, 17.697], [2.118, 10.086, 20.925], [0.519, 11.032, 19.227], [0.578, 12.857, 17.692], [0.464, 12.897, 20.924], [6.967, 5.428, 19.3], [6.944, 7.241, 17.698], [6.926, 7.35, 20.926], [5.357, 8.281, 19.172], [5.378, 10.243, 17.692], [5.399, 10.125, 20.923], [3.762, 11.082, 19.3], [3.733, 12.936, 17.783], [3.732, 12.936, 21.018], [10.178, 5.479, 19.301], [10.096, 7.298, 17.693], [10.188, 7.376, 20.924], [8.545, 8.261, 19.227], [8.587, 10.133, 17.532], [8.587, 10.133, 20.902], [6.987, 11.106, 19.227], [6.905, 13.002, 17.698], [7.007, 12.963, 20.926], [-0.052, -0.007, 15.44], [2.638, 0.662, 15.412], [0.705, 2.545, 15.438], [-1.12, 4.528, 15.477], [-2.963, 6.53, 15.444], [5.204, 1.307, 15.412], [3.362, 3.206, 15.412], [1.535, 5.123, 15.443], [-0.316, 7.1, 15.439], [7.777, 1.931, 15.443], [5.959, 3.938, 15.438], [4.129, 5.871, 15.44], [2.273, 7.72, 15.44], [-0.374, 1.509, 13.374], [2.241, 2.156, 13.374], [0.374, 4.097, 13.374], [-1.494, 6.037, 13.374], [-3.361, 7.978, 13.374], [4.855, 2.803, 13.374], [2.988, 4.744, 13.374], [1.12, 6.684, 13.374], [4.108, 0.216, 13.374], [7.469, 3.45, 13.374], [5.602, 5.39, 13.374], [3.735, 7.331, 13.374], [6.722, 0.862, 13.374], [0.0, 0.0, 11.234], [2.614, 0.647, 11.234], [0.747, 2.587, 11.234], [-1.12, 4.528, 11.234], [-2.988, 6.468, 11.234], [5.228, 1.294, 11.234], [3.361, 3.234, 11.234], [1.494, 5.175, 11.234], [-0.374, 7.115, 11.234], [7.843, 1.941, 11.234], [5.975, 3.881, 11.234], [4.108, 5.822, 11.234], [2.241, 7.762, 11.234], [-0.374, 1.509, 9.094], [2.241, 2.156, 9.094], [0.374, 4.097, 9.094], [-1.494, 6.037, 9.094], [-3.361, 7.978, 9.094], [4.855, 2.803, 9.094], [2.988, 4.744, 9.094], [1.12, 6.684, 9.094], [4.108, 0.216, 9.094], [7.469, 3.45, 9.094], [5.602, 5.39, 9.094], [3.735, 7.331, 9.094], [6.722, 0.862, 9.094], [0.0, 0.0, 7.051], [2.614, 0.647, 7.051], [0.747, 2.587, 7.051], [-1.12, 4.528, 7.051], [-2.988, 6.468, 7.051], [5.228, 1.294, 7.051], [3.361, 3.234, 7.051], [1.494, 5.175, 7.051], [-0.374, 7.115, 7.051], [7.843, 1.941, 7.051], [5.975, 3.881, 7.051], [4.108, 5.822, 7.051], [2.241, 7.762, 7.051]]}}, {"contact_thickness": "6 planes", "contact_strains": [-0.0012, -0.0012], "area_A2": 81.65, "weight": 0.5, "values": {"electron_barrier_eV": 0.641, "hole_barrier_eV": 1.306, "work_function_of_slab_underside_eV": 5.158, "vacuum_level_change_on_adding_sheet_eV": -0.875, "rigid_work_of_separation_J_per_m2": 1.639, "spacing_between_outer_planes_A": 2.249}, "largest_force_eV_per_A": 0.018, "structure_from_learned_potential": {"cell_A": [[9.71, 0.0, 0.0], [-4.855, 8.409, 0.0], [0.0, 0.0, 30.193]], "symbols": ["Mo", "S", "Se", "Mo", "S", "Se", "Mo", "S", "Se", "Mo", "S", "Se", "Mo", "S", "Se", "Mo", "S", "Se", "Mo", "S", "Se", "Mo", "S", "Se", "Mo", "S", "Se", "Ru", "Ru", "Ru", "Ru", "Ru", "Ru", "Ru", "Ru", "Ru", "Ru", "Ru", "Ru", "Ru", "Ru", "Ru", "Ru", "Ru", "Ru", "Ru", "Ru", "Ru", "Ru", "Ru", "Ru", "Ru", "Ru", "Ru", "Ru", "Ru", "Ru", "Ru", "Ru", "Ru", "Ru", "Ru", "Ru", "Ru", "Ru", "Ru", "Ru", "Ru", "Ru", "Ru", "Ru", "Ru", "Ru", "Ru", "Ru", "Ru", "Ru", "Ru", "Ru", "Ru", "Ru", "Ru", "Ru", "Ru", "Ru", "Ru", "Ru", "Ru", "Ru", "Ru", "Ru", "Ru", "Ru", "Ru", "Ru", "Ru", "Ru", "Ru", "Ru", "Ru", "Ru", "Ru", "Ru", "Ru", "Ru"], "positions_A": [[0.395, 7.852, 21.474], [0.368, 9.697, 19.931], [0.368, 9.694, 23.193], [-1.245, 10.594, 21.476], [-1.269, 12.426, 19.886], [-1.291, 12.507, 23.106], [-2.872, 13.442, 21.376], [-2.843, 15.394, 19.885], [-2.831, 15.292, 23.103], [3.623, 7.857, 21.429], [3.553, 9.749, 19.886], [3.633, 9.724, 23.105], [1.95, 10.642, 21.476], [1.894, 12.474, 19.888], [1.974, 12.535, 23.107], [0.329, 13.432, 21.432], [0.366, 15.299, 19.791], [0.367, 15.3, 23.106], [6.854, 7.794, 21.428], [6.907, 9.629, 19.885], [6.814, 9.665, 23.104], [5.231, 10.627, 21.377], [5.224, 12.498, 19.733], [5.222, 12.499, 23.038], [3.595, 13.426, 21.376], [3.676, 15.322, 19.883], [3.614, 15.263, 23.102], [0.005, -0.015, 17.552], [2.594, 0.692, 17.585], [0.761, 2.606, 17.569], [-1.108, 4.508, 17.569], [-3.001, 6.472, 17.552], [5.23, 1.292, 17.611], [3.385, 3.286, 17.588], [1.474, 5.177, 17.57], [-0.428, 7.106, 17.587], [7.88, 1.894, 17.588], [6.029, 3.875, 17.586], [4.122, 5.833, 17.553], [2.213, 7.719, 17.584], [-0.374, 1.509, 15.518], [2.241, 2.156, 15.518], [0.374, 4.097, 15.518], [-1.494, 6.037, 15.518], [-3.361, 7.978, 15.518], [4.855, 2.803, 15.518], [2.988, 4.744, 15.518], [1.12, 6.684, 15.518], [4.108, 0.216, 15.518], [7.469, 3.45, 15.518], [5.602, 5.39, 15.518], [3.735, 7.331, 15.518], [6.722, 0.862, 15.518], [0.0, 0.0, 13.349], [2.614, 0.647, 13.349], [0.747, 2.587, 13.349], [-1.12, 4.528, 13.349], [-2.988, 6.468, 13.349], [5.228, 1.294, 13.349], [3.361, 3.234, 13.349], [1.494, 5.175, 13.349], [-0.374, 7.115, 13.349], [7.843, 1.941, 13.349], [5.975, 3.881, 13.349], [4.108, 5.822, 13.349], [2.241, 7.762, 13.349], [-0.374, 1.509, 11.224], [2.241, 2.156, 11.224], [0.374, 4.097, 11.224], [-1.494, 6.037, 11.224], [-3.361, 7.978, 11.224], [4.855, 2.803, 11.224], [2.988, 4.744, 11.224], [1.12, 6.684, 11.224], [4.108, 0.216, 11.224], [7.469, 3.45, 11.224], [5.602, 5.39, 11.224], [3.735, 7.331, 11.224], [6.722, 0.862, 11.224], [0.0, 0.0, 9.058], [2.614, 0.647, 9.058], [0.747, 2.587, 9.058], [-1.12, 4.528, 9.058], [-2.988, 6.468, 9.058], [5.228, 1.294, 9.058], [3.361, 3.234, 9.058], [1.494, 5.175, 9.058], [-0.374, 7.115, 9.058], [7.843, 1.941, 9.058], [5.975, 3.881, 9.058], [4.108, 5.822, 9.058], [2.241, 7.762, 9.058], [-0.374, 1.509, 7.0], [2.241, 2.156, 7.0], [0.374, 4.097, 7.0], [-1.494, 6.037, 7.0], [-3.361, 7.978, 7.0], [4.855, 2.803, 7.0], [2.988, 4.744, 7.0], [1.12, 6.684, 7.0], [4.108, 0.216, 7.0], [7.469, 3.45, 7.0], [5.602, 5.39, 7.0], [3.735, 7.331, 7.0], [6.722, 0.862, 7.0]]}, "structure_after_dft": {"cell_A": [[9.71, 0.0, 0.0], [-4.855, 8.409, 0.0], [0.0, 0.0, 30.193]], "symbols": ["Mo", "S", "Se", "Mo", "S", "Se", "Mo", "S", "Se", "Mo", "S", "Se", "Mo", "S", "Se", "Mo", "S", "Se", "Mo", "S", "Se", "Mo", "S", "Se", "Mo", "S", "Se", "Ru", "Ru", "Ru", "Ru", "Ru", "Ru", "Ru", "Ru", "Ru", "Ru", "Ru", "Ru", "Ru", "Ru", "Ru", "Ru", "Ru", "Ru", "Ru", "Ru", "Ru", "Ru", "Ru", "Ru", "Ru", "Ru", "Ru", "Ru", "Ru", "Ru", "Ru", "Ru", "Ru", "Ru", "Ru", "Ru", "Ru", "Ru", "Ru", "Ru", "Ru", "Ru", "Ru", "Ru", "Ru", "Ru", "Ru", "Ru", "Ru", "Ru", "Ru", "Ru", "Ru", "Ru", "Ru", "Ru", "Ru", "Ru", "Ru", "Ru", "Ru", "Ru", "Ru", "Ru", "Ru", "Ru", "Ru", "Ru", "Ru", "Ru", "Ru", "Ru", "Ru", "Ru", "Ru", "Ru", "Ru", "Ru"], "positions_A": [[0.4, 7.842, 21.434], [0.372, 9.7, 19.917], [0.372, 9.7, 23.148], [-1.252, 10.604, 21.435], [-1.272, 12.421, 19.839], [-1.285, 12.519, 23.071], [-2.858, 13.452, 21.324], [-2.833, 15.406, 19.833], [-2.82, 15.298, 23.068], [3.629, 7.864, 21.374], [3.55, 9.763, 19.838], [3.641, 9.725, 23.071], [1.966, 10.654, 21.435], [1.887, 12.481, 19.834], [1.974, 12.546, 23.069], [0.333, 13.439, 21.375], [0.371, 15.306, 19.709], [0.371, 15.306, 23.057], [6.862, 7.797, 21.374], [6.915, 9.623, 19.834], [6.815, 9.665, 23.068], [5.235, 10.621, 21.324], [5.226, 12.503, 19.649], [5.226, 12.503, 22.984], [3.592, 13.436, 21.324], [3.691, 15.325, 19.838], [3.613, 15.266, 23.07], [0.004, -0.024, 17.535], [2.601, 0.7, 17.566], [0.77, 2.637, 17.559], [-1.088, 4.483, 17.559], [-3.01, 6.477, 17.535], [5.228, 1.294, 17.604], [3.381, 3.296, 17.57], [1.439, 5.17, 17.559], [-0.437, 7.102, 17.57], [7.886, 1.892, 17.57], [6.028, 3.866, 17.566], [4.127, 5.837, 17.535], [2.201, 7.724, 17.566], [-0.374, 1.509, 15.505], [2.241, 2.156, 15.505], [0.374, 4.097, 15.505], [-1.494, 6.037, 15.505], [-3.361, 7.978, 15.505], [4.855, 2.803, 15.505], [2.988, 4.744, 15.505], [1.12, 6.684, 15.505], [4.108, 0.216, 15.505], [7.469, 3.45, 15.505], [5.602, 5.39, 15.505], [3.735, 7.331, 15.505], [6.722, 0.862, 15.505], [0.0, 0.0, 13.374], [2.614, 0.647, 13.374], [0.747, 2.587, 13.374], [-1.12, 4.528, 13.374], [-2.988, 6.468, 13.374], [5.228, 1.294, 13.374], [3.361, 3.234, 13.374], [1.494, 5.175, 13.374], [-0.374, 7.115, 13.374], [7.843, 1.941, 13.374], [5.975, 3.881, 13.374], [4.108, 5.822, 13.374], [2.241, 7.762, 13.374], [-0.374, 1.509, 11.224], [2.241, 2.156, 11.224], [0.374, 4.097, 11.224], [-1.494, 6.037, 11.224], [-3.361, 7.978, 11.224], [4.855, 2.803, 11.224], [2.988, 4.744, 11.224], [1.12, 6.684, 11.224], [4.108, 0.216, 11.224], [7.469, 3.45, 11.224], [5.602, 5.39, 11.224], [3.735, 7.331, 11.224], [6.722, 0.862, 11.224], [0.0, 0.0, 9.093], [2.614, 0.647, 9.093], [0.747, 2.587, 9.093], [-1.12, 4.528, 9.093], [-2.988, 6.468, 9.093], [5.228, 1.294, 9.093], [3.361, 3.234, 9.093], [1.494, 5.175, 9.093], [-0.374, 7.115, 9.093], [7.843, 1.941, 9.093], [5.975, 3.881, 9.093], [4.108, 5.822, 9.093], [2.241, 7.762, 9.093], [-0.374, 1.509, 7.052], [2.241, 2.156, 7.052], [0.374, 4.097, 7.052], [-1.494, 6.037, 7.052], [-3.361, 7.978, 7.052], [4.855, 2.803, 7.052], [2.988, 4.744, 7.052], [1.12, 6.684, 7.052], [4.108, 0.216, 7.052], [7.469, 3.45, 7.052], [5.602, 5.39, 7.052], [3.735, 7.331, 7.052], [6.722, 0.862, 7.052]]}}], "notes_on_the_results": {"notes": ["the sheet is polar, so its ionisation energy and affinity are those of the side that faces the contact; on the free sheet's far side the vacuum level differs from that side's by −0.74 eV, in r²SCAN", "the sheet is chemically bound, by over 1 J/m², so mixed states may lie in its gap, and the barriers only say where the free sheet's edges would lie"]}, "run_times": ["starting structure from the learned potential PET-MAD, 2 runs (92 to 105 atoms): 68 to 110 s each on 16 vCPUs (AMD EPYC).", "r²SCAN+rVV10 relaxation in our DFT code (92 atoms): 1,282 s on 16 vCPUs (Intel Xeon).", "r²SCAN+rVV10 single point in our DFT code, 2 runs (92 to 105 atoms): 192 to 609 s each on 60 vCPUs (AMD EPYC, Intel Xeon).", "r²SCAN+rVV10 single points on the whole and its two parts in our DFT code (92 atoms): 224 s on 16 vCPUs (AMD EPYC).", "r²SCAN+rVV10 relaxation in our DFT code (105 atoms): 257 s on 60 vCPUs (AMD EPYC).", "r²SCAN+rVV10 single points on the whole and its two parts in our DFT code (105 atoms): 131 s on 60 vCPUs (AMD EPYC)."]}